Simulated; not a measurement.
{"formula": "Ba2HoTaO6", "space_group": "Fm-3m", "property": "electric field gradients and quadrupole couplings", "method": {"name": "r²SCAN", "program": "our DFT code", "known_error": "In our tests on 74 crystals, 83 quadrupole couplings of various elements lay typically 10% from the measured ones, and within 25% four times in five, though small ones can be far off."}, "notes": ["The gradients are for atoms at rest. Vzz is the tensor's principal value of largest size. A coupling is the size of eQVzz/h, for the isotope's tabulated quadrupole moment Q (Stone, IAEA, INDC(NDS)-0833, 2021).", "Spin–orbit coupling is left out, which can move the gradients at and beside Ta. In our tests it moved some heavy elements' by next to nothing, and Bi's in Bi₂Se₃ by over half.", "Any hyperfine field from the 4f moments of Ho is left out.", "The remaining notes are on the crystal's structure and ground state.", "Ho is calculated as trivalent, with its 4f electrons held in the core, so their moment and levels are left out. Its PAW file is pslibrary's, regenerated with an added f projector that was set by agreement with VASP.", "The gap in r²SCAN is usually too narrow, but the 4f levels that are left out, above all Pr's and Tb's, can really lie inside a wide gap, and make the real one narrower still.", "With spin–orbit coupling a gap in r²SCAN is usually too narrow, so it needn't be nearer the real one than the gap without.", "The ground state's values with spin–orbit coupling are our DFT code's without it, plus the changes that VASP finds in r²SCAN, since our DFT code can't add it with our PAW files that hold 4f electrons in the core."], "caution": "The crystal's structure or ground state is in some doubt; see the notes after the results.", "values": {"sites": {"Ba": {"Vzz_1e21_V_per_m2": 0.0}, "Ho": {"Vzz_1e21_V_per_m2": 0.0}, "Ta": {"Vzz_1e21_V_per_m2": 0.0}, "O": {"Vzz_1e21_V_per_m2": -0.86, "asymmetry": 0.0, "Vzz_axis": "along ⟨100⟩ (along its bonds to Ho and Ta)", "isotope": "17O", "quadrupole_coupling_size_MHz": 0.534, "highest_NQR_line_MHz": 0.16}}}, "structure": {"cell": {"a": 8.438}, "sites": [["Ba", "8c", 0.25, 0.25, 0.25], ["Ho", "4a", 0, 0, 0], ["Ta", "4b", 0.5, 0.5, 0.5], ["O", "24e", 0.2637, 0, 0]], "relaxed_in": "r²SCAN", "starting_structure": "a calculated one from the Materials Project"}, "ground_state": {"method": "r²SCAN", "program": "our DFT code", "energy_above_hull_meV_per_atom": 0, "magnetic_order_without_4f_moments": "none"}, "notes_on_the_results": {"notes": ["Among the atoms of O, Vzz lies along 3 different directions.", "By Löwdin's projections, O's p orbital along the axis of Vzz holds 1.66 electrons, and the two across it 1.67 each on average. These counts move charge from anions to cations, so they compare only between sites with like neighbours, and to about 0.03 electron. In our tests an imbalance of under 0.2 electron followed the gradient poorly.", "The remaining notes are on the crystal's structure and ground state.", "The ground state's band edges weren't searched for again with spin–orbit coupling, so its gap with that may be too wide."]}, "run_times": {"this_property": ["Our DFT code, r²SCAN single point with electric field gradients (10 atoms, 7×7×7 k-mesh): 8 s on 4 vCPUs (AMD EPYC).", "Our DFT code, r²SCAN single point (10 atoms, 7×7×7 k-mesh): 9 s on 4 vCPUs (AMD EPYC).", "Together these used 68 vCPU-seconds."]}}